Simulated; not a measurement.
{"material": "amorphous SiO₂/largely crystalline HfO₂ with an oxide layer of 50% Po and 50% Ta", "family": "dipole layers between amorphous silica and largely crystalline hafnia", "design": {"dopant": "Po", "codopant": "Ta", "share": 50}, "added_cations_1e14_per_cm2": {"Po": 3.63, "Ta": 3.63}, "method": "Learned potentials made this structure. NEP89 quenched the two films, and PET-MAD relaxed them, and then, with every mass set to 25 u, melted the middle of the stack at 5000 K, held it at 3200 K for 4.5 ps, cooled it to 1400 K in 9 ps and then to 100 K, and relaxed it. r²SCAN at 500 eV (PAW, Γ point, dipole correction) then relaxed it for up to 12 steps, towards 0.12 eV/Å. Atoms tagged 0 stayed where the potentials put them, and those tagged 2 moved as one body. The undoped stacks' and crystalline oxides' values were calculated beforehand in the DFT code, with the same PAW files. A threshold shift is the vacuum step of a blank, which is the same stack with a layer of HfO₂, less this stack's.", "check_against_measurements": "This method missed its check: for six elements, differences between mean shifts were 0.32 V off, where 0.25 was allowed and predicting no change gives 0.44. That supports a large change's direction, and not its size. The other quantities are unchecked. No measured shift was compared for Po.", "limits": "There is no silicon channel, gate metal or fixed charge, and the layer was put at the interface by hand. The potentials have no explicit long-range electrostatics. PET-MAD's energies favour large dipoles more than r²SCAN's do, so it probably exaggerates differences between layers. The slab's free faces can set its gap. The melt's height is fixed by an assumed volume for each oxide, which the added thickness mostly repeats.", "note": "This is one small glass. Its step scatters from glass to glass by 0.6 to 1.2 V, depending on the layer, so only the mean of many is a prediction. A state's shares are as the DFT code divides it among the atoms, and another division would give other shares.", "zero_of_the_shifts": "The blank only adds HfO₂ to HfO₂, which should shift nothing, yet its vacuum step lies 0.26 ± 0.05 V from that of the stack with no layer, for an unknown cause. So the zero of these shifts is unsure by about that much, and those from the blank were mostly more negative than the measured ones.", "threshold_shift_of_all_cells_V": {"mean": -0.796, "standard_error": 0.076, "cells": 125, "mean_from_the_stack_with_no_layer": -0.512}, "r2SCAN": {"vacuum_step_hafnia_less_silica_eV": 0.089, "slab_gap_eV": 2.225, "highest_filled_state_shares": {"O": 0.93, "Si": 0.0, "Hf": 0.07, "Po": 0.0, "Ta": 0.0}, "lowest_empty_state_shares": {"O": 0.46, "Si": 0.03, "Hf": 0.0, "Po": 0.49, "Ta": 0.01}, "threshold_shift_V": -1.712, "largest_force_left_eV_per_angstrom": 0.112, "dopants": {"Po": {"effective_coordination_number": 3.51, "oxygen_bond_angstrom": 2.049, "share_of_its_oxygens_on_Si": 0.69, "share_of_its_oxygens_on_Hf": 0.08}, "Ta": {"effective_coordination_number": 4.66, "oxygen_bond_angstrom": 1.918, "share_of_its_oxygens_on_Si": 0.3, "share_of_its_oxygens_on_Hf": 0.65}}, "Si_O_Si_bridges": 39, "oxygens_on_one_Si": 18, "O_O_bonds": 0}, "structure_from_the_learned_potentials": {"cell_angstrom": [10.5, 10.5, 30.0], "elements": "O Si O Si O O O Si Si Si Si O O O O O O O Si O O O O O O O O Si Si O O O Si Si Si Si O O O O O Si O Si Si O O Si O O O Si Si Si O O Si O O O O O O O O O O Si Si O O Si O O O O Hf O Hf O Hf O O O O O O O Hf O O O O Hf O Hf Hf Hf Hf Hf O O O O O O O O Hf Hf O O O O O O O O Hf Hf O O Hf O Hf O O Hf O Hf O Hf O O Hf O Hf O Hf Hf O Hf O O O Po O O O O O O O Po Ta Ta O O O O Po Ta O O Po O Ta O O O", "tags": "11100011011101111000110011011101001011001111000111100000000100000100000112211211111112122112122122112222121111211122211212222222211211212212112211111111111111111111111111", "positions_angstrom": [[0.317, 4.482, 12.13], [3.081, 1.489, 12.137], [4.686, 1.535, 11.896], [8.991, 2.382, 6.538], [5.299, 9.043, 7.438], [9.316, 6.219, 5.453], [3.881, 10.326, 16.064], [8.107, 1.832, 13.352], [4.609, 7.704, 8.021], [1.214, 3.537, 11.203], [5.801, 2.68, 11.522], [1.629, 9.513, 9.091], [9.418, 9.768, 7.8], [5.294, 2.952, 20.942], [6.259, 2.583, 9.946], [6.594, 5.103, 14.176], [4.265, 5.218, 9.769], [3.86, 3.095, 8.326], [1.38, 1.75, 6.898], [6.755, 5.609, 5.445], [0.194, 2.509, 10.487], [4.857, 7.626, 9.629], [10.026, 8.776, 5.452], [5.055, 3.831, 6.186], [5.14, 4.017, 12.125], [8.357, 1.024, 10.295], [8.08, 2.36, 7.892], [5.451, 6.207, 10.287], [9.967, 5.823, 11.855], [10.184, 8.485, 10.141], [10.437, 7.407, 7.65], [7.191, 2.571, 12.288], [5.292, 5.45, 6.119], [2.692, 6.386, 6.47], [2.402, 0.383, 9.299], [8.342, 5.941, 9.078], [6.877, 5.633, 9.786], [9.445, 5.652, 10.259], [0.071, 2.704, 6.811], [8.96, 0.892, 5.834], [1.941, 4.273, 9.94], [6.993, 0.799, 17.352], [2.748, 3.713, 19.286], [8.59, 9.61, 13.899], [9.948, 10.167, 6.302], [8.339, 5.241, 7.638], [8.464, 3.611, 5.62], [7.366, 1.637, 9.178], [7.567, 0.3, 13.419], [2.71, 0.583, 13.447], [0.617, 6.976, 11.995], [4.161, 2.634, 6.804], [5.199, 0.071, 7.953], [8.218, 5.172, 6.018], [0.951, 0.298, 6.299], [2.693, 2.35, 6.132], [10.4, 7.28, 6.019], [2.547, 5.174, 7.563], [3.906, 0.121, 8.931], [8.908, 6.092, 13.027], [8.208, 7.57, 8.919], [5.4, 6.366, 7.486], [3.919, 6.022, 5.435], [6.625, 0.3, 8.66], [1.715, 1.569, 8.461], [2.364, 0.886, 10.822], [4.995, 1.237, 6.826], [9.597, 8.398, 8.65], [3.162, 4.442, 8.89], [3.12, 7.67, 7.364], [1.366, 6.71, 5.618], [5.316, 5.32, 13.096], [5.949, 1.055, 18.554], [1.788, 9.711, 24.56], [1.789, 6.214, 24.565], [7.864, 7.161, 19.404], [4.051, 4.639, 20.496], [1.787, 2.711, 24.561], [6.583, 2.73, 19.509], [0.962, 6.275, 17.957], [1.1, 2.583, 18.746], [8.106, 10.004, 20.442], [7.472, 2.466, 17.291], [3.708, 5.295, 16.81], [8.26, 10.365, 17.746], [4.193, 4.464, 22.551], [5.444, 6.147, 20.772], [9.443, 4.469, 22.55], [2.939, 7.962, 24.136], [5.4, 9.533, 20.975], [0.16, 9.592, 20.992], [9.447, 7.961, 22.551], [10.425, 6.28, 20.742], [2.936, 0.962, 24.133], [6.714, 0.964, 22.748], [6.446, 6.117, 18.648], [0.353, 9.712, 23.031], [5.604, 6.213, 23.035], [1.307, 7.315, 19.54], [8.969, 8.297, 20.514], [9.44, 0.968, 22.548], [1.468, 4.464, 22.746], [9.48, 9.716, 24.499], [9.478, 2.716, 24.501], [2.859, 6.353, 20.382], [9.481, 6.213, 24.507], [5.177, 7.59, 18.59], [7.585, 4.585, 19.554], [2.675, 9.926, 17.568], [9.4, 4.329, 20.308], [6.718, 4.465, 22.745], [2.895, 7.984, 16.879], [0.324, 2.771, 20.758], [9.394, 4.998, 15.67], [4.19, 0.963, 22.551], [7.04, 6.213, 24.564], [4.23, 9.714, 24.509], [10.214, 4.062, 18.484], [4.385, 8.082, 20.329], [8.185, 0.964, 24.133], [0.109, 0.914, 18.756], [4.23, 6.211, 24.504], [8.19, 7.962, 24.135], [1.473, 7.963, 22.745], [2.936, 4.461, 24.135], [7.037, 2.715, 24.562], [6.72, 7.962, 22.747], [5.6, 2.714, 23.035], [7.039, 9.712, 24.561], [9.576, 0.788, 20.457], [7.962, 2.683, 14.702], [5.601, 9.712, 23.036], [2.778, 1.511, 17.918], [0.937, 9.758, 16.671], [0.35, 2.714, 23.032], [9.657, 1.752, 12.867], [8.188, 4.464, 24.134], [1.464, 0.963, 22.744], [8.131, 6.461, 14.818], [0.352, 6.214, 23.035], [10.154, 8.457, 18.785], [3.689, 3.388, 17.398], [4.195, 7.969, 22.554], [4.227, 2.713, 24.503], [5.203, 4.186, 18.679], [10.125, 0.672, 11.174], [7.641, 8.319, 14.13], [9.764, 9.464, 12.781], [8.322, 2.426, 20.414], [5.178, 3.108, 15.967], [9.308, 10.072, 15.266], [9.12, 7.624, 16.276], [2.163, 9.096, 11.799], [5.21, 9.515, 14.806], [6.903, 3.705, 15.892], [9.641, 9.247, 17.018], [1.613, 3.532, 16.795], [4.07, 5.668, 14.018], [3.254, 8.286, 14.159], [1.558, 6.07, 15.325], [1.622, 7.79, 10.386], [0.544, 5.12, 16.562], [2.344, 2.927, 12.223], [5.307, 7.652, 15.603], [1.592, 9.341, 13.752], [5.509, 6.455, 11.901], [3.472, 6.723, 15.638], [6.477, 0.236, 15.952], [2.664, 8.91, 19.402], [7.026, 5.425, 16.726]]}, "structure_after_r2SCAN": {"cell_angstrom": [10.5, 10.5, 30.0], "elements": "O Si O Si O O O Si Si Si Si O O O O O O O Si O O O O O O O O Si Si O O O Si Si Si Si O O O O O Si O Si Si O O Si O O O Si Si Si O O Si O O O O O O O O O O Si Si O O Si O O O O Hf O Hf O Hf O O O O O O O Hf O O O O Hf O Hf Hf Hf Hf Hf O O O O O O O O Hf Hf O O O O O O O O Hf Hf O O Hf O Hf O O Hf O Hf O Hf O O Hf O Hf O Hf Hf O Hf O O O Po O O O O O O O Po Ta Ta O O O O Po Ta O O Po O Ta O O O", "tags": "11100011011101111000110011011101001011001111000111100000000100000100000112211211111112122112122122112222121111211122211212222222211211212212112211111111111111111111111111", "positions_angstrom": [[0.297, 4.405, 12.103], [3.08, 1.42, 12.115], [4.681, 1.467, 11.838], [8.991, 2.382, 6.538], [5.299, 9.043, 7.438], [9.316, 6.219, 5.453], [4.093, 10.095, 15.955], [8.189, 1.754, 13.264], [4.609, 7.704, 8.021], [1.215, 3.494, 11.167], [5.811, 2.599, 11.475], [1.634, 9.474, 9.051], [9.418, 9.768, 7.8], [5.358, 2.628, 20.745], [6.281, 2.553, 9.91], [6.627, 4.937, 14.066], [4.257, 5.24, 9.748], [3.86, 3.095, 8.326], [1.38, 1.75, 6.898], [6.755, 5.609, 5.445], [0.236, 2.462, 10.42], [4.868, 7.627, 9.626], [10.026, 8.776, 5.452], [5.055, 3.831, 6.186], [5.158, 3.958, 11.995], [8.395, 0.974, 10.247], [8.08, 2.36, 7.892], [5.464, 6.201, 10.273], [9.963, 5.757, 11.842], [10.194, 8.487, 10.131], [10.437, 7.407, 7.65], [7.182, 2.469, 12.264], [5.292, 5.45, 6.119], [2.692, 6.386, 6.47], [2.389, 0.346, 9.277], [8.342, 5.941, 9.078], [6.875, 5.617, 9.752], [9.458, 5.628, 10.227], [0.071, 2.704, 6.811], [8.96, 0.892, 5.834], [1.942, 4.297, 9.938], [7.108, 0.575, 17.182], [2.816, 3.416, 19.109], [8.734, 9.539, 13.81], [9.948, 10.167, 6.302], [8.339, 5.241, 7.638], [8.464, 3.611, 5.62], [7.392, 1.614, 9.167], [7.693, 0.214, 13.318], [2.719, 0.509, 13.418], [0.634, 6.889, 11.947], [4.161, 2.634, 6.804], [5.199, 0.071, 7.953], [8.218, 5.172, 6.018], [0.951, 0.298, 6.299], [2.693, 2.35, 6.132], [10.4, 7.28, 6.019], [2.547, 5.174, 7.563], [3.906, 0.121, 8.931], [8.892, 6.022, 12.987], [8.208, 7.57, 8.919], [5.4, 6.366, 7.486], [3.919, 6.022, 5.435], [6.625, 0.3, 8.66], [1.715, 1.569, 8.461], [2.333, 0.779, 10.826], [4.995, 1.237, 6.826], [9.597, 8.398, 8.65], [3.162, 4.442, 8.89], [3.12, 7.67, 7.364], [1.366, 6.71, 5.618], [5.368, 5.214, 13.013], [6.018, 0.762, 18.348], [1.874, 9.367, 24.361], [1.875, 5.869, 24.366], [8.023, 6.79, 19.2], [4.115, 4.326, 20.32], [1.872, 2.366, 24.362], [6.662, 2.417, 19.344], [1.111, 6.121, 17.878], [1.19, 2.316, 18.522], [8.221, 9.681, 20.263], [7.503, 2.256, 17.121], [3.855, 5.072, 16.672], [8.441, 10.277, 17.643], [4.279, 4.119, 22.352], [5.532, 5.818, 20.563], [9.528, 4.125, 22.351], [3.024, 7.618, 23.937], [5.526, 9.213, 20.777], [0.281, 9.198, 20.768], [9.532, 7.617, 22.352], [10.51, 5.957, 20.577], [3.021, 0.617, 23.934], [6.8, 0.62, 22.549], [6.522, 5.818, 18.546], [0.438, 9.367, 22.832], [5.689, 5.869, 22.836], [1.401, 7.134, 19.511], [9.03, 7.965, 20.346], [9.525, 0.624, 22.349], [1.554, 4.119, 22.547], [9.565, 9.371, 24.3], [9.563, 2.372, 24.302], [2.943, 6.067, 20.209], [9.567, 5.869, 24.308], [5.333, 7.337, 18.416], [7.667, 4.25, 19.418], [2.846, 9.704, 17.443], [9.49, 4.025, 20.13], [6.804, 4.12, 22.546], [3.153, 7.793, 16.766], [0.412, 2.438, 20.524], [9.511, 5.006, 15.573], [4.275, 0.618, 22.352], [7.126, 5.868, 24.365], [4.316, 9.37, 24.31], [10.318, 3.829, 18.285], [4.499, 7.786, 20.146], [8.27, 0.619, 23.934], [0.295, 0.559, 18.525], [4.316, 5.866, 24.305], [8.275, 7.618, 23.936], [1.559, 7.618, 22.546], [3.021, 4.116, 23.936], [7.122, 2.371, 24.363], [6.806, 7.617, 22.548], [5.685, 2.37, 22.836], [7.125, 9.368, 24.362], [9.692, 0.451, 20.239], [8.127, 2.603, 14.613], [5.687, 9.368, 22.837], [2.864, 1.292, 17.662], [1.168, 9.455, 16.419], [0.436, 2.369, 22.833], [9.727, 1.718, 12.753], [8.273, 4.119, 23.935], [1.55, 0.618, 22.545], [8.116, 6.391, 14.812], [0.438, 5.87, 22.836], [10.221, 8.215, 18.598], [3.774, 3.148, 17.208], [4.281, 7.624, 22.355], [4.312, 2.368, 24.304], [5.282, 3.884, 18.501], [10.157, 0.627, 11.103], [7.769, 8.256, 14.007], [9.902, 9.447, 12.666], [8.437, 2.074, 20.166], [5.232, 2.86, 15.741], [9.512, 9.989, 15.146], [9.131, 7.591, 16.175], [2.273, 8.938, 11.773], [5.383, 9.261, 14.68], [6.932, 3.522, 15.748], [9.824, 9.141, 16.928], [1.718, 3.362, 16.617], [4.071, 5.496, 13.871], [3.337, 8.148, 14.093], [1.679, 5.936, 15.263], [1.596, 7.742, 10.37], [0.641, 4.968, 16.502], [2.357, 2.863, 12.162], [5.54, 7.364, 15.365], [1.706, 9.225, 13.747], [5.567, 6.411, 11.882], [3.573, 6.503, 15.53], [6.691, -0.061, 15.78], [2.798, 8.675, 19.263], [7.099, 5.22, 16.589]]}, "run_times": ["melt and quench of 2 cells with the learned potential PET-MAD, 64 runs (170 atoms): 2,126 to 9,686 s each on 4 vCPUs (AMD EPYC, Intel Xeon).", "r²SCAN relaxation, 126 runs (170 atoms): 477 to 2,727 s each on 16 vCPUs (AMD EPYC, Intel Xeon).", "HSE06 single point, 4 runs (170 atoms): 732 to 1,342 s each on 16 vCPUs (AMD EPYC, Intel Xeon)."]}